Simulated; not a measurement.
{"formula": "CaMgSe2", "space_group": "R3m", "property": "relaxed structure and formation energy", "method": {"name": "r²SCAN", "program": "dft", "known_error": "On compounds other than oxides and halides in our tests, it missed measured formation enthalpies by 0.06 eV per atom and volumes by 1.6% on average. Its competing phases and elements may have used any of our builds. Put on one zero, their energies agreed within 0.13 meV per atom in nine of ten, but about one magnetic run in fifty ended in another state."}, "notes": ["A learned potential took the relaxation's first steps, and DFT finished it. No distortion of lower symmetry was looked for, except any that an order of spins or orbitals brings, so the crystal may be unstable against one.", "The hull is built from a list of measured and predicted phases of these elements, in the same method. Most of those were relaxed by a learned potential and then loosely by DFT, which in a few left the potential's cell as it was.", "A label such as Se1 counts that element's sites, in the structure's order.", "The formation energy is relative to fcc Ca, hcp Mg and trigonal Se.", "Our list of phases has no other structure of this formula, so none was compared.", "The gap in r²SCAN is typically 20 to 30% too narrow, by our tests."], "values": {"formation_energy_eV_per_atom": -1.79, "energy_above_hull_meV_per_atom": 109, "cohesive_energy_eV_per_atom": 4.0, "band_gap_eV": 2.62, "gap_is_direct": false, "least_direct_gap_eV": 3.13, "density_g_per_cm3": 3.95, "volume_Å3_per_atom": 23.39, "magnetic_order": "none", "dimensions_of_bonding": 3, "is_polar": true, "nearest_neighbours_Å": {"Mg–Se": 2.75, "Ca–Se": 2.95}, "neighbours": {"Ca": "6 Se (3 at 2.95 and 3 at 2.98 Å) [CaSe₆ trigonal prism]", "Mg": "6 Se (3 at 2.75 and 3 at 2.78 Å) [MgSe₆ octahedron]", "Se1": "3 Mg at 2.75 Å and 3 Ca at 2.95 Å", "Se2": "3 Mg at 2.78 Å and 3 Ca at 2.98 Å"}, "shortest_distances_of_other_pairs_Å": {"Ca–Mg": 3.47, "Ca–Ca": 3.97, "Mg–Mg": 3.97}, "lowest_mixture_of_other_formulas": [{"formula": "CaSe", "space_group": "Fm-3m", "share_of_atoms": 0.5, "formation_energy_eV_per_atom": -2.324, "structure_is_from": "the Materials Project"}, {"formula": "MgSe", "space_group": "P6_3mc", "share_of_atoms": 0.5, "formation_energy_eV_per_atom": -1.473, "structure_is_from": "the Materials Project"}], "energy_above_that_mixture_meV_per_atom": 109}, "structure": {"cell": {"a": 3.969, "c": 20.575}, "sites": [["Ca", "3a", 0, 0, 0], ["Mg", "3a", 0, 0, 0.1689], ["Se", "3a", 0, 0, 0.576], ["Se", "3a", 0, 0, 0.7589]], "relaxed_in": "r²SCAN", "before_relaxation": {"source": "a calculated one from the Alexandria database", "space_group": "R3m", "cell": {"a": 3.996, "c": 20.654}, "sites": [["Ca", "3a", 0, 0, 0], ["Mg", "3a", 0, 0, 0.1688], ["Se", "3a", 0, 0, 0.576], ["Se", "3a", 0, 0, 0.7588]]}}, "notes_on_the_results": {"notes": ["Through its 6 Se, Ca shares a face with 1 Mg, edges with 6 Ca and 3 Mg, and corners with 9 Mg. Through its 6 Se, Mg shares a face with 1 Ca, edges with 3 Ca and 6 Mg, and corners with 9 Ca.", "The MgSe in the mixture lies 11 meV per atom below a measured form, which is in space group Fm-3m (COD 9008673).", "No moments survive from a start with parallel spins.", "The band gap is indirect, from Γ to a point near k = (0.45, 0, 0.83). The least direct gap lies at Γ. Here k is in the reciprocal axes of the conventional cell."]}, "run_times": {"relaxation_and_ground_state": ["The learned potential PET-MAD, first guess at the structure, which DFT may not use (4 atoms): 15 s on 4 vCPUs (AMD EPYC).", "r²SCAN single point, 2 runs (4 atoms): 8 s (500 k-points) and 11 s (108 k-points, spin-polarised) on 4 vCPUs (Intel Xeon).", "r²SCAN relaxation (4 atoms, 108 k-points, 4 steps): 10 s on 4 vCPUs (Intel Xeon).", "r²SCAN single point with band energies, 2 runs (4 atoms, 108 k-points): 8 s (bands at 22 k-points) and 12 s (bands at 81 k-points) on 4 vCPUs (Intel Xeon).", "Together these used 4.3 vCPU-minutes."]}}